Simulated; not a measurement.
{"formula": "C4H2N3O4Rb", "space_group": "P2_1/c", "property": "spin–orbit splittings at the band edges", "method": {"name": "r²SCAN with spin–orbit coupling", "program": "dft", "known_error": "In our tests on 11 semiconductors with no atom heavier than tellurium, r²SCAN's split-off energies were typically 5% under the measured ones (in Carrier and Wei, arXiv:cond-mat/0403409), while its gaps are usually too narrow, and its spin splittings have had only one test against measurement (Sakano et al., arXiv:1205.3005)."}, "notes": ["The bands, and so the gap, were made self-consistent with spin–orbit coupling, with no atom moved.", "The crystal has an inversion, which with time reversal keeps every level twofold, so no band's spins are split.", "Coordinates of k are in the reciprocal axes of the conventional cell.", "The remaining notes are on the crystal's structure and ground state.", "The gap in r²SCAN+rVV10 is typically 20 to 30% too narrow, by our tests."], "caution": "The crystal's structure or ground state is in some doubt; see the notes after the results.", "structure": {"cell": {"a": 8.344, "b": 10.275, "c": 7.372, "beta": 96.53}, "sites": [["Rb", "4e", 0.1526, 0.1523, 0.4086], ["C", "4e", 0.1754, 0.5053, 0.4283], ["C", "4e", 0.2247, 0.6401, 0.4758], ["C", "4e", 0.3556, 0.6883, 0.5898], ["C", "4e", 0.4894, 0.6282, 0.7129], ["O", "4e", 0.0716, 0.02, 0.8031], ["O", "4e", 0.2485, 0.087, 0.03], ["O", "4e", 0.4055, 0.2, 0.7104], ["O", "4e", 0.4808, 0.5043, 0.7309], ["N", "4e", 0.1371, 0.7423, 0.4027], ["N", "4e", 0.206, 0.6499, 0.9659], ["N", "4e", 0.3376, 0.6821, 0.0767], ["H", "4e", 0.3464, 0.0516, 0.1167], ["H", "4e", 0.408, 0.6096, 0.1449]], "relaxed_in": "r²SCAN+rVV10", "starting_structure": "a measured one from the Crystallography Open Database"}, "values": {"r²SCAN_gap_without_the_coupling_eV": 3.85, "r²SCAN_gap_with_the_coupling_eV": 3.85, "valence_top_at": "near k = (0.33, 0, −0.33)", "conduction_bottom_at": "zone-boundary point k = (0.5, 0, 0)", "valence_spin_splitting_meV": 0, "valence_spin_splitting_coefficient_α_eV_Å": 0, "conduction_spin_splitting_meV": 0, "conduction_spin_splitting_coefficient_α_eV_Å": 0}, "ground_state": {"method": "r²SCAN+rVV10", "program": "dft", "energy_above_hull_meV_per_atom": 175, "magnetic_order": "none"}, "notes_on_the_results": {"notes": ["Without the coupling, neither edge is a threefold level that lies clear of the other bands, so no split-off energy is given.", "The remaining notes are on the crystal's structure and ground state.", "Its volume ends 6% smaller than in the measured structure from which it began."]}, "run_times": {"this_property": ["r²SCAN single point, 2 runs (56 atoms): 9 s (16 k-points) and 19 s (60 k-points) on 16 vCPUs (AMD EPYC).", "r²SCAN single point with band energies, 3 runs (56 atoms, 16 k-points): from 12 s (bands at 10 k-points) to 30 s (bands at 69 k-points) on 16 vCPUs (AMD EPYC), summing to 59 s.", "r²SCAN+SOC single point with band energies (56 atoms, 16 k-points, with a search for the band edges over many further k-points): 34 s on 16 vCPUs (AMD EPYC).", "Together these used 32 vCPU-minutes."]}}